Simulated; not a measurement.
{"formula": "RbHg2AlSe4", "space_group": "I222", "property": "refractive index and optical absorption", "method": {"name": "r²SCAN+rVV10 by independent particles, moved to HSE06's gap, without excitons, local fields, phonons or spin–orbit coupling", "program": "dft", "known_error": "In our tests on 54 crystals with direct gaps over 1.2 eV, it missed the refractive index measured below the gap by 3% on average, while Abbe numbers were about a quarter too high, and absorption near the edge was often only half the measured."}, "notes": ["If p, d or f levels of Hg form a band edge, spin–orbit coupling mixes them, which can brighten a weak or forbidden transition, though not one that parity forbids, and can shrink the spread between polarisations.", "The onsets share the error of HSE06's gap. In our tests on 150 semiconductors to which it gave 1 to 4 eV, HSE06 missed the measured gap by 0.3 eV on average, and was up to about 1 eV too narrow in ionic ones.", "The remaining notes are on the crystal's structure and ground state.", "The gap in r²SCAN+rVV10 is typically 20 to 30% too narrow, by our tests."], "caution": "Some of these results are doubtful; see the notes after them.", "structure": {"cell": {"a": 6.712, "b": 8.061, "c": 8.749}, "sites": [["Rb", "2a", 0, 0, 0], ["Hg", "4j", 0, 0.5, 0.1783], ["Al", "2c", 0, 0, 0.5], ["Se", "8k", 0.2011, 0.1807, 0.3454]], "relaxed_in": "r²SCAN+rVV10", "starting_structure": "a calculated one from the Alexandria database"}, "values": {"refractive_index_at_long_wavelengths": 2.41, "electronic_permittivity": 5.81, "refractive_index_at_589_nm": 2.61, "refractive_index_at_589_nm_by_polarisation": {"along a": 2.86, "along b": 2.62, "along c": 2.31}, "birefringence_at_long_wavelengths": 0.451, "birefringence_at_589_nm": 0.55, "abbe_number": null, "onset_of_direct_absorption_at_1_per_μm_eV": 2.64, "onset_above_band_gap_eV": 0.6, "onset_of_direct_absorption_at_10_per_μm_eV": 3.28, "direct_absorption_at_589_nm_per_μm": 0, "efficiency_of_an_ideal_solar_cell_0.5_μm_thick_by_direct_absorption_percent": 10.0}, "ground_state": {"method": "r²SCAN+rVV10", "program": "dft", "energy_above_hull_meV_per_atom": 23, "magnetic_order": "none"}, "notes_on_the_results": {"notes": ["Every transition is moved up by 0.58 eV, which makes the least direct gap 2.27 eV, as in HSE06. The band gap in HSE06 is 2.05 eV, and without phonons nothing is absorbed between the two.", "The transition across r²SCAN+rVV10's least direct gap, at Γ, is weak: its Kane energy 2|p|²/m is 0.99 eV, as a mean over polarisations (0.52 along a, 0.00 along b and 2.5 along c). That is summed over the 2 transitions within about 0.03 eV of the lowest. The first transition at that point whose mean Kane energy is 1 eV or more lies 0.43 eV higher.", "Direct absorption that is under 1 per μm, but can still matter in a thick piece, begins at the least direct gap of 2.27 eV.", "Some polarisation reaches 1 per μm at 2.31 eV, and at 2.97 eV all of them do, a spread of 0.66 eV. By axis, it is first reached at 2.97 eV along a, 2.71 eV along b and 2.31 eV along c.", "Up to 9 eV, the mean ε₂, smoothed by 0.1 eV, has peaks of 8.3 at 4.7 eV and 8.5 at 5.7 eV.", "The mean index rises by 0.1874 from 656 to 486 nm, for an Abbe number of 8.6, which doesn't count, since the crystal absorbs at or near those wavelengths.", "Sunlight (AM1.5G) offers 13.6 mA/cm² above the band gap of 2.05 eV, of which a film 500 nm thick on a mirror, with no reflection at its front, absorbs 6.3 by direct transitions. With only the radiative loss of a perfect absorber with that gap, a film's efficiency would be 10.0%.", "Spin–orbit coupling, which is left out, narrows the least direct gap by 0.08 eV, and may move the onsets by as much."]}, "run_times": {"this_property": ["HSE06 single point with band energies (8 atoms, 4×4×4 k-mesh, bands at 1 k-point): 19 s on 16 vCPUs (Intel Xeon).", "r²SCAN+rVV10 single point with independent-particle optics (8 atoms, 96 k-points, 48-point k-mesh for the optics, 101 bands, k·p interpolation between the k-points): 80 s on 4 vCPUs (Intel Xeon).", "r²SCAN+rVV10 single point with independent-particle optics (8 atoms, 96 k-points, 1 k-point for the optics, 16 empty bands): 58 s on 4 vCPUs (Intel Xeon).", "Together these used 14 vCPU-minutes."]}}